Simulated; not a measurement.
{"formula": "EuCl4", "space_group": "C2/m", "property": "relaxed structure and formation energy", "method": {"name": "r²SCAN+rVV10", "program": "dft", "known_error": "On layered crystals in our tests, it missed measured formation enthalpies by 0.08 eV per atom and volumes by 1.9% on average. Its competing phases and elements may have used any of our builds. Put on one zero, their energies agreed within 0.13 meV per atom in nine of ten, but about one magnetic run in fifty ended in another state."}, "notes": ["A learned potential took the relaxation's first steps, and DFT finished it. No distortion of lower symmetry was looked for, except any that an order of spins or orbitals brings, so the crystal may be unstable against one.", "The hull is built from a list of measured and predicted phases of these elements, in the same method. Most of those were relaxed by a learned potential and then loosely by DFT, which in a few left the potential's cell as it was.", "A label such as Cl1 counts that element's sites, in the structure's order.", "Our list of phases has no other structure of this formula, so none was compared.", "r²SCAN can make the volume of a compound of divalent Eu 5% too small. It also binds trivalent Eu too weakly, by about 0.6 eV for each Eu atom beyond its usual error, in our test against measurement."], "caution": "Some of these results are doubtful; see the notes after them.", "structure": {"cell": {"a": 7.313, "b": 12.792, "c": 6.934, "beta": 98.71}, "sites": [["Eu", "4g", 0, 0.1682, 0], ["Cl", "4i", 0.0682, 0, 0.777], ["Cl", "4i", 0.388, 0, 0.5664], ["Cl", "8j", 0.1682, 0.2991, 0.776]], "relaxed_in": "r²SCAN+rVV10", "before_relaxation": {"source": "a calculated one from the Alexandria database", "space_group": "C2/m", "cell": {"a": 7.319, "b": 12.702, "c": 8.697, "beta": 90.29}, "sites": [["Eu", "4g", 0, 0.1684, 0], ["Cl", "4i", 0.119, 0, 0.8241], ["Cl", "4i", 0.4097, 0, 0.5859], ["Cl", "8j", 0.1871, 0.3126, 0.8274]]}}, "values": {"formation_energy_eV_per_atom": -1.845, "energy_above_hull_meV_per_atom": 112, "cohesive_energy_eV_per_atom": 3.37, "band_gap_eV": 0.0, "states_at_fermi_level_per_eV_per_atom": 0.81, "unenhanced_sommerfeld_coefficient_mJ_per_K2_per_mol_of_atoms": 1.92, "density_g_per_cm3": 3.04, "volume_Å3_per_atom": 32.06, "magnetic_order": "ferromagnetic", "kind_of_order_is_decided_in_this_method": false, "net_moment_μB_per_formula_unit": 6.0, "dimensions_of_bonding": 2, "is_polar": false, "nearest_neighbours_Å": {"Cl–Cl": 2.0, "Eu–Cl": 2.7}, "neighbours": {"Eu": "6 Cl (2 at 2.70, 2 at 2.71 and 2 at 2.74 Å) [EuCl₆ octahedron, angles 76 to 103°]", "Cl1": "2 Eu at 2.74 Å (104° apart)", "Cl2": "1 Cl at 2.00 Å", "Cl3": "2 Eu at 2.70 and 2.71 Å (102° apart)"}, "lowest_mixture_of_other_formulas": [{"formula": "Eu2Cl5", "space_group": "C2/c", "share_of_atoms": 0.7, "formation_energy_eV_per_atom": -2.708, "structure_is_by_analogy": true}, {"formula": "Cl2", "space_group": "Cmce", "share_of_atoms": 0.3, "formation_energy_eV_per_atom": -0.207, "structure_is_from": "the Materials Project"}], "energy_above_that_mixture_meV_per_atom": 112}, "notes_on_the_results": {"notes": ["The states at the Fermi level are averaged over about 0.1 eV. Its bands overlap so little that this average may be what gives it most of them, so they and the Sommerfeld coefficient are only rough.", "The crystal's relaxation moved far from the starting structure.", "Through its 6 Cl, Eu shares edges with 3 Eu.", "The strongest bonds, judged by their lengths, form layers and separate Cl₂ groups, and the shortest contact between those is Cl–Cl at 2.94 Å.", "The formation energy is relative to distorted bcc Eu (antiferromagnetic in r²SCAN+rVV10) and Cl₂ molecules.", "Its Eu has a moment of about 6 μB, which marks it as trivalent, or nearly so. The real trivalent ion has no moment in its ground state, since its orbital moment, which is left out here, cancels its spin. r²SCAN+rVV10 also puts its one empty majority-spin 4f level at or just above the Fermi level, which closes any real gap or makes it far too narrow.", "The magnetic order is undecided, since the lowest states are too close to rank with confidence.", "It has no gap, as the valence and conduction bands overlap, by at least 0.04 eV. r²SCAN puts europium's filled 4f states too high, which often closes a gap, and then makes its magnetic order unreliable. In that functional the crystal's electrons nearly fill whole bands, so the real one may well be a semiconductor.", "r²SCAN+rVV10 can choose the wrong magnetic order in a metal."]}, "run_times": {"relaxation_and_ground_state": ["The learned potential PET-OMat, first guess at the structure, which DFT may not use (10 atoms): 8 s on 4 vCPUs (Intel Xeon).", "r²SCAN+rVV10 single point (10 atoms, 24 k-points, spin-polarised): 28 s on 4 vCPUs (Intel Xeon).", "r²SCAN+rVV10 single point, 21 runs (spin-polarised, light settings): from 8 s (10 atoms, 96 k-points) to 39 s (20 atoms, 64 k-points) on 16 vCPUs, summing to 6.0 min.", "r²SCAN+rVV10 relaxation, 4 runs (spin-polarised): from 17 s (10 atoms, 120 k-points, 2 steps) to 62 s (20 atoms, 144 k-points, 4 steps) on 16 vCPUs (Intel Xeon), summing to 2.9 min.", "r²SCAN+rVV10 single point with band energies, 2 runs (10 atoms, 288 k-points, spin-polarised): 43 s (bands at 212 k-points) and 43 s (bands at 29 k-points) on 16 vCPUs (Intel Xeon).", "Together these used 2.8 vCPU-hours."]}}